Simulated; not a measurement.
{"formula": "Al5O6(BO3)", "space_group": "Cmc2_1", "property": "Seebeck coefficient against doping and temperature", "of": {"carriers": "holes"}, "method": {"name": "Boltzmann equation at a constant relaxation time, on r²SCAN's bands with spin–orbit coupling", "program": "The DFT code and BoltzTraP2 26.3.1"}, "notes": ["BoltzTraP2 interpolated the bands from 78 k-points that symmetry leaves distinct, and misses further points near the edges by about 2 meV.", "Each mass is that of one parabolic band with as many holes and the same conductivity or Seebeck coefficient.", "While one sign of carrier conducts, the coefficient depends on how the relaxation time changes with energy, and not on its length. The second set of values has scattering in proportion to the density of states, which in doped crystals missed measurements by more, nearly always falling short, and sometimes had the wrong sign.", "Doping only moves the Fermi level in the static crystal's bands, which is crude at 10²¹ per cm³. Phonon drag and polarons are left out, and whether the crystal can be so doped or so heated isn't calculated.", "The remaining notes are on the crystal's structure and ground state.", "The gap in r²SCAN is typically 20 to 30% too narrow, by our tests."], "caution": "Some of these results are doubtful; see the notes after them.", "values": {"net_doping_per_cm3": [1e+18, 1e+19, 1e+20, 1e+21], "seebeck_coefficient_microvolt_per_K": {"300 K": [767, 568, 369, 167], "600 K": [800, 602, 403, 201], "900 K": [824, 626, 427, 227]}, "seebeck_coefficient_with_scattering_by_density_of_states_microvolt_per_K": {"300 K": [770, 572, 374, 177], "600 K": [804, 606, 407, 204], "900 K": [824, 626, 427, 226]}, "seebeck_coefficient_by_axis_microvolt_per_K": {"a": {"300 K": [724, 526, 327, 124], "600 K": [792, 594, 396, 203], "900 K": [846, 648, 450, 256]}, "b": {"300 K": [749, 551, 353, 160], "600 K": [880, 682, 485, 298], "900 K": [930, 731, 533, 336]}, "c": {"300 K": [778, 579, 380, 175], "600 K": [798, 600, 401, 196], "900 K": [812, 614, 415, 212]}}, "conductivity_over_relaxation_time_1e18_per_ohm_m_s": {"300 K": [0.0027, 0.027, 0.27, 2.6], "600 K": [0.0022, 0.022, 0.22, 2.1], "900 K": [0.0018, 0.018, 0.18, 1.7]}, "conductivity_over_relaxation_time_by_axis_1e18_per_ohm_m_s": {"a": {"300 K": [0.0015, 0.015, 0.15, 1.2], "600 K": [0.001, 0.0099, 0.098, 0.89], "900 K": [0.00084, 0.0084, 0.084, 0.8]}, "b": {"300 K": [0.00024, 0.0024, 0.023, 0.21], "600 K": [0.00024, 0.0024, 0.024, 0.25], "900 K": [0.00031, 0.0031, 0.031, 0.33]}, "c": {"300 K": [0.0064, 0.064, 0.64, 6.4], "600 K": [0.0054, 0.054, 0.54, 5.2], "900 K": [0.0043, 0.043, 0.42, 4.0]}}, "fermi_level_below_the_valence_band_top_eV": {"300 K": [-0.18, -0.12, -0.06, 0.01], "600 K": [-0.4, -0.28, -0.16, -0.03], "900 K": [-0.63, -0.45, -0.27, -0.08]}, "conductivity_mass_in_electron_masses": {"300 K": [10, 10, 10, 11], "600 K": [13, 13, 13, 13], "900 K": [16, 16, 16, 16]}, "seebeck_mass_in_electron_masses": {"300 K": [8.3, 8.3, 8.2, 7.1], "600 K": [5.4, 5.4, 5.3, 4.8], "900 K": [4.3, 4.3, 4.3, 4.0]}, "highest_power_factor_over_relaxation_time_1e10_W_per_m_K2_s": {"300 K": 7.4, "600 K": 8.5, "900 K": 8.8}, "doping_at_that_power_factor_per_cm3": {"300 K": 8e+20, "600 K": 1e+21, "900 K": 1e+21}, "seebeck_coefficient_at_that_power_factor_microvolt_per_K": {"300 K": 188, "600 K": 201, "900 K": 227}, "gap_of_these_bands_eV": 5.63}, "structure": {"cell": {"a": 5.678, "b": 14.997, "c": 7.698}, "sites": [["Al", "4a", 0, 0.0563, 0.0001], ["Al", "4a", 0, 0.2031, 0.3508], ["Al", "4a", 0, 0.2444, 0], ["Al", "8b", 0.248, 0.116, 0.6844], ["B", "4a", 0, 0.4847, 0.4623], ["O", "4a", 0, 0.0456, 0.6115], ["O", "4a", 0, 0.1478, 0.1473], ["O", "4a", 0, 0.1695, 0.8161], ["O", "4a", 0, 0.3088, 0.2489], ["O", "4a", 0, 0.4536, 0.0911], ["O", "8b", 0.2104, 0.4523, 0.398], ["O", "8b", 0.2428, 0.1903, 0.4843]], "relaxed_in": "r²SCAN", "starting_structure": "a calculated one from the Materials Project"}, "ground_state": {"method": "r²SCAN", "program": "dft", "energy_above_hull_meV_per_atom": 0, "magnetic_order": "none"}, "notes_on_the_results": {"notes": ["The holes are so heavy that they may hop rather than move in bands, which the calculation assumes.", "The bands have a gap of 5.63 eV, against a gap of 5.63 eV without spin–orbit coupling.", "Within 0.3 eV of their top, the valence bands have maxima at the zone-boundary point k = (0.5, 0.5, 0) (one valley), at the zone-boundary point k = (0.5, 0.5, 0.5) (one valley, 0.13 eV lower), at the zone-boundary point k = (0.5, 0.5, 0) (one valley, 0.15 eV lower) and at a point near k = (0.53, 0, 0) (2 valleys, 0.24 eV lower). Here k is in the reciprocal axes of the conventional cell. Valleys with a barrier of under 15 meV between them count as one.", "The values without an axis are for grains of all orientations side by side. It can conduct under 5% as well along b as it does at best, so the coefficient there is of little use.", "The highest power factor is sought among the dopings of 10¹⁷ to 10²¹ per cm³ that give the coefficient the carriers' own sign, and leave the Fermi level within 0.5 eV of the gap. At 600 and 900 K it is still rising at one of those limits."], "on_the_method": {"known_error": "In our only tests with gaps over 1 eV in r²SCAN, on three oxides and TiCoSb, whose gaps reach 2.2 eV, it fell short of all 14 measured coefficients, typically by a third."}}, "run_times": {"this_property": ["r²SCAN+SOC single point with band energies, 3 runs (30 atoms, 36 k-points): from 35 s (bands at 25 k-points) to 64 s (bands at 61 k-points) on 16 vCPUs (AMD EPYC), summing to 2.4 min.", "BoltzTraP2, band interpolation and Boltzmann transport (30 atoms, 36 bands, 78 irreducible k-points): 6 s on 4 vCPUs (AMD EPYC).", "BoltzTraP2, band interpolation and search for valleys (30 atoms, 36 bands, 78 irreducible k-points): 2 s on 4 vCPUs (AMD EPYC).", "Together these used 38 vCPU-minutes."]}}